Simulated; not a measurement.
{"formula": "Rb2CuCl4", "space_group": "Cmce", "property": "the thermal expansion, the Grüneisen parameter, and the volume and bulk modulus when warm", "method": {"name": "quasi-harmonic phonons, starting from the crystal as relaxed in r²SCAN+rVV10", "program": "The DFT code; the learned potential PET-OMat", "settings": {"functional": "r2SCAN", "axes": false}, "run_in": "r²SCAN+rVV10", "by_quantity": ["bulk modulus: r²SCAN+rVV10, Reuss's bound at 300 K", "Grüneisen parameter: r²SCAN+rVV10, quasi-harmonic to first order, at 300 K", "heat capacity: r²SCAN+rVV10, quasi-harmonic to first order, at constant pressure, with the electrons' part, if any, at 300 K", "linear thermal expansion: r²SCAN+rVV10, quasi-harmonic to first order, at 300 K; a mean over directions"], "in_general": "Phonons at a few wavevectors are calculated with the crystal pulled and pushed, after relaxing it in the chosen functional. Grüneisen's relation gives the expansion, at the volume of 0 K. Further anharmonicity and magnetic disorder are left out. For 50 simple crystals at 300 K, PBEsol and r²SCAN were typically 5–10% off measurement, and one time in ten a quarter off (Adachi, 2009; Corruccini and Gniewek, 1961; others). The DFT code gives the forces and stresses. Our own scripts take the compliance and the phonons by finite differences, and sum over the modes. Learned potentials, on structures that they relaxed, usually guide the choice of wavevectors and swelling.", "caveats": ["Learned potentials only chose its wavevectors and screened its stability.", "Here the full approximation takes each frequency as a straight line in the strain. In our test on seven cubic crystals, a fifth to a third of its rise over the first-order value came from that simplification.", "This first-order formula was chosen here over the full quasi-harmonic one because it matched measured expansions better, and this crystal may have been among those compared."]}, "caution": "Some of these results are doubtful; see the notes after them.", "structure": {"cell": {"a": 15.575, "b": 7.033, "c": 7.034}, "sites": [["Rb", "8d", 0.3603, 0, 0], ["Cu", "4a", 0, 0, 0], ["Cl", "8d", 0.1518, 0, 0], ["Cl", "8f", 0, 0.2285, 0.2285]], "relaxed_in": "r²SCAN+rVV10", "starting_structure": "a measured one from the Crystallography Open Database"}, "values": {"mean_linear_thermal_expansion_at_300_K_by_r²SCAN+rVV10_in_10⁻⁶/K": 35.0, "mean_linear_thermal_expansion_from_300_to_1000_K_by_r²SCAN+rVV10_in_10⁻⁶/K": null, "mean_Grüneisen_parameter_at_300_K_by_r²SCAN+rVV10": 1.47, "thermal_pressure_coefficient_at_300_K_by_r²SCAN+rVV10_in_MPa/K": 2.1, "Reuss_bulk_modulus_at_300_K_by_r²SCAN+rVV10_in_GPa": "17.1 (and 20.9 at 0 K without vibrations)", "heat_capacity_at_constant_pressure_at_300_K_by_r²SCAN+rVV10_in_J/(K·mol_of_atoms)": 25.1, "volume_at_300_K_with_vibrations_by_r²SCAN+rVV10_in_Å³_per_atom": "28.43 (and 27.52 without them)", "mean_linear_thermal_expansion_at_300_K_in_the_full_quasi-harmonic_approximation_by_r²SCAN+rVV10_in_10⁻⁶/K": null, "share_of_the_positive_part_of_the_expansion_at_300_K_that_modes_with_a_negative_Grüneisen_parameter_cancel_by_r²SCAN+rVV10_in_%": 3}, "notes_on_the_results": {"notes": ["Thermal expansion, quasi-harmonic to first order, in the DFT code with r²SCAN+rVV10. The phonons are frozen waves at 4 special wavevectors, in supercells of up to 28 atoms, with the crystal pulled and pushed by up to 0.8%. As a check, a set that samples the zone more coarsely (2 special wavevectors, in supercells of up to 28 atoms) gives a mean coefficient of 33.5 × 10⁻⁶/K and a mean Grüneisen parameter of 1.40. Both sets were chosen by the learned potential PET-OMat, which gives 62.3 × 10⁻⁶/K for the mean coefficient, on a structure that the potential relaxed and DFT didn't.", "At 300 K the mean linear coefficient is 35.0 × 10⁻⁶/K. The mean coefficient is 30.2 at 100 K, 34.1 at 200 K, 35.3 at 400 K and 35.4 at 500 K. By 700 K its mean length has changed by over 1.7%, beyond which this first-order theory isn't trusted. At face value, and if the crystal stays solid, it gives 35.6 at 700 K, 35.6 at 1000 K, 35.7 at 1300 K and an average of 35.5 from 300 to 1000 K, which isn't counted as a result. The modes and the stiffness are kept as at 0 K, so a real crystal's coefficient usually rises further when hot.", "At 300 K the coefficient is the mean Grüneisen parameter, 1.47, times the heat capacity, 1.44 J/(K cm³), over three times the bulk modulus, 20.1 GPa by Reuss's bound, all at the volume that zero-point motion gives at 0 K. The first two multiply to the thermal pressure coefficient, by which the pressure rises at fixed volume: 2.10 MPa/K. The full quasi-harmonic approximation, which lets the crystal soften as it swells, gives 49.7 × 10⁻⁶/K, which differs by over 15%, and so isn't counted as a result. In our test on alkali halides it was, in PBEsol, 30 to 60% above measurement, and in r²SCAN 10 to 25%, while the first-order value was within 10% in both. Here the full approximation takes each frequency as a straight line in the strain. In our test on seven cubic crystals, a fifth to a third of its rise over the first-order value came from that simplification.", "The lowest third of the modes, at 61 cm⁻¹ on average and with 61% of their kinetic energy on Rb, have a Grüneisen parameter of 2.06, and add 16.9 × 10⁻⁶/K to the mean coefficient. For the middle third (110 cm⁻¹, 62% on Cl) those are 1.82 and 14.7, and for the highest (214 cm⁻¹, 80% on Cl) 0.44 and 3.4. In the coarser set of wavevectors the parameters differ from these by up to 0.17, and the frequencies by up to 1%. Modes with a negative Grüneisen parameter cancel 3% of what the rest adds. In the coarser set that share is 6%.", "Zero-point motion changes the static crystal's volume by +0.73%, and warming to 300 K by a further +2.58%, which makes 28.43 Å³ per atom. That takes the bulk modulus from the static crystal's 20.9 GPa to 17.1. The heat capacity at 300 K is 24.0 J/(K·mol of atoms) at constant volume, and 25.1 at constant pressure.", "The calculated modes' frequencies follow, in cm⁻¹ at the volume of 0 K, with each one's Grüneisen parameter under an even pressure in brackets. At the zone-boundary point q = (1, 0, 0), which stands for 25.0% of the zone: 2 × 17 (−3.50), 48 (4.40), 50 (4.63), 57 (1.93), 57 (2.01), 61 (1.97), 67 (3.34), 69 (1.61), 71 (2.94), 72 (2.97), 74 (1.29), 74 (1.59), 77 (1.29), 81 (0.89), 90 (1.20), 90 (0.66), 93 (3.39), 94 (3.47), 98 (1.07), 101 (2.42), 101 (2.43), 103 (2.27), 113 (1.37), 113 (1.33), 144 (0.73), 144 (0.72), 163 (0.94), 166 (0.09), 170 (1.63), 171 (0.73), 171 (0.72), 2 × 178 (0.41), 181 (0.47), 184 (0.55), 232 (0.14), 234 (0.08), 255 (0.15), 284 (0.70), 2 × 301 (0.45). At q = (1, 0, 1/2), which stands for 25.0% of the zone: 2 × 46 (3.58), 2 × 51 (1.25), 2 × 57 (2.30), 2 × 58 (1.92), 2 × 73 (2.74), 2 × 74 (1.73), 2 × 83 (2.08), 2 × 83 (3.18), 2 × 87 (1.67), 2 × 87 (1.92), 2 × 107 (2.00), 2 × 111 (1.58), 2 × 126 (1.12), 2 × 153 (1.50), 2 × 166 (0.54), 2 × 172 (0.31), 2 × 181 (0.41), 2 × 182 (0.73), 2 × 242 (0.17), 2 × 254 (0.35), 2 × 307 (0.44). At q = (1/2, 1/2, 0), which stands for 25.0% of the zone: 2 × 39 (2.74), 2 × 47 (1.61), 2 × 59 (2.35), 2 × 61 (2.13), 2 × 72 (1.88), 2 × 74 (2.67), 2 × 79 (2.11), 2 × 83 (3.00), 2 × 89 (1.77), 2 × 93 (2.13), 2 × 107 (1.98), 2 × 114 (1.63), 2 × 127 (1.12), 2 × 155 (1.26), 2 × 167 (0.60), 2 × 172 (0.31), 2 × 180 (0.54), 2 × 182 (0.60), 2 × 237 (0.19), 2 × 255 (0.35), 2 × 307 (0.43). At q = (1/2, 1/2, 1/2), which stands for 25.0% of the zone: 2 × 49 (2.55), 2 × 56 (1.76), 2 × 56 (2.39), 2 × 61 (2.61), 2 × 61 (2.23), 2 × 71 (1.95), 2 × 81 (1.65), 2 × 88 (2.06), 2 × 89 (3.02), 2 × 101 (2.15), 2 × 103 (2.00), 2 × 117 (1.61), 2 × 140 (1.62), 2 × 154 (0.94), 2 × 168 (0.54), 2 × 168 (0.87), 2 × 171 (0.22), 2 × 182 (0.37), 2 × 236 (0.20), 2 × 259 (0.31), 2 × 301 (0.41). Here q is in the reciprocal axes of the conventional cell.", "In DFT the crystal is stable at the wavevectors that were calculated, near the volume that zero-point motion gives it, and hasn't been tested elsewhere. It is stable throughout the zone in the learned potential PET-OMat, on a structure that the potential relaxed and DFT didn't. Left out are defects, melting and other changes of phase, and any anharmonicity beyond the modes' shift with strain. The spins keep their order at 0 K, so what its loss does to the volume, which makes Invar and other magnets shrink, is left out too."], "on_the_method": {"caveats": ["The full quasi-harmonic approximation, which lets the crystal soften as it swells and here, as a simplification, takes each frequency as a straight line in the strain, gives 49.7 × 10⁻⁶/K, which differs by over 15%, and so isn't counted as a result. In our test on alkali halides it was, in PBEsol, 30 to 60% above measurement, and in r²SCAN 10 to 25%, while the first-order value was within 10% in both."]}}, "run_times": {"this_calculation": ["The learned potential PET-OMat, relaxation, and quasi-harmonic phonons in supercells (14-atom unit cell): 49 s on 4 vCPUs (AMD EPYC).", "r²SCAN+rVV10 single point, 92 runs (spin-polarised): from 10 s (14 atoms, 144 k-points) to 3.4 min (28 atoms, 80 k-points) on 16 vCPUs, summing to 2.0 h.", "Together these used 33 vCPU-hours."]}}